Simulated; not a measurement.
{"film": "TiAl", "face": "γ-TiAl(110)", "precursor": "Ti(N(CH3)2)4", "co_reactants": ["Al(N(CH3)2)3", "H2"], "about": "A calculated cycle of thermal atomic layer deposition (ALD), in growth on one face of the film itself, so it says nothing of nucleation on another material. Its values are calculated, and use a measurement only where they say so. The precursor and the process may never have been tried, and volatility wasn't calculated. * marks an adsorbed species, (g) a gas and (s) a solid. Formulas show which atoms are joined, and no multiple bonds.", "caveat": "In rev-vdW-DF2's tests of this slab with Cl, CO and an adatom, a finer k-mesh than the energies' moved an energy of adsorption by up to 0.02 eV (1.3%), a wider cell (where the site was the same) by 0.02 eV (1.4%), and more held layers by 0.09 eV (6.0%), where the percentages are of those energies' mean size. The film is taken to be this form of the crystal, though it may grow in another, or be amorphous. The clean slab has no moment in rev-vdW-DF2, but r²SCAN+rVV10 has a magnetic state that is 5 meV an atom lower, which isn't used.", "series": ["Thermal ALD on γ-TiAl(110) with Al(N(CH3)2)3 and then H2, in which the metal's precursor changes", "Thermal ALD on γ-TiAl(110) from Ti(N(CH3)2)4, in which the co-reactant changes", "Thermal ALD from Ti(N(CH3)2)4 and Al(N(CH3)2)3 and then H2, in which the film or its face changes"], "conditions": "Ti(N(CH3)2)4 at 10 Pa for 2 s, then Al(N(CH3)2)3 at 100 Pa for 10 s, then H2 at 100 Pa for 10 s, each followed by 5 s in vacuum. Single Al(N(CH3)2)3 units are in equilibrium with larger molecules, which are taken to land as such units with no barrier.", "method": {"slab": "The slab was cut from the crystal at rev-vdW-DF2's lattice (a = 2.808, c = 4.064 Å), and is 8.4 Å thick, with its lowest 57% of atoms held and Al outermost. Its indices are those of the usual four-atom cell, whose a is √2 times that one. In rev-vdW-DF2 it had the lowest surface energy, by only 1 to 3%, of 8 endings of 5 low-index faces that aren't polar, each in its smallest cell, at chemical potentials midway between those of the film's equilibria with its two neighbouring solids.", "dft": "Plane-wave PAW DFT in our DFT code. Each adsorbed fragment and each step was calculated alone on a slab about 11 to 14 Å wide. Learned potentials proposed poses and paths, and rev-vdW-DF2 gave the structures and the adsorbates' harmonic vibrations. r²SCAN+rVV10, optB88-vdW and RPBE are single points on those. optB88-vdW is close kin to rev-vdW-DF2, so their agreement shows little. RPBE has no dispersion, and can leave a molecule unbound on those structures, which acts as a false barrier to its landing, so its kinetics means little for bulky precursors. r²SCAN+rVV10 would make this slab a magnet, so for states with a moment it ran without spin, and rev-vdW-DF2's change with spin was added. ", "network": "The steps were listed by rule: the loss of each ligand, the scissions of small fragments, chosen transfers of H and of ligands, and the ways to volatile products. A step outside that list may be faster. A metal complex or silane that any of our cycles doses is taken only in the pose in which it lands, even where a step makes it on the face. Some have a form that is lower by 0.2 to about 2 eV, so such a step can be far too slow. A larger ligand breaks down only by the one or two routes that a rough search with the learned potential PET-MAD found easiest, and takes H in one order. That choice matters: for one Ru precursor, adding other cycles' carbon fragments cut the growth 7 to 600 times, and the precursor's own deposition thousands of times. The co-reactant by itself runs on all this cycle's steps, which depend on the precursor's ligands, so its own deposit, and whether growth counts as self-limited, can differ greatly between cycles on one face.", "rates": "Harmonic transition-state theory, on the adsorbates' own modes less a saddle's lowest, with those under 50 cm⁻¹ raised to that, and ideal gases with their full entropy. There's no tunnelling, and equivalent paths count once. Diffusion and a molecule's landing in its adsorbed state are assumed to have no barrier. An atom joins or leaves a solid, with no barrier, as a bare adatom. On a flat face a lone one usually lies well above the solid, so the last ligand may leave more easily at a real step or island. A metal atom can also do so with one of the face's O, as at a kink, and in a further run with one halogen. Either can give etching, which may or may not be real. Where DFT's layers of a compound film's own elements, or of Al or Zn, gather into islands, atoms also pass straight between those and the solids, which can speed etching as well as growth, though a step's values are a lone adatom's. Other atoms first have to leave theirs.", "simulation": "Our own mean-field rate equations, with 15 sites a nm² and nothing fitted to measurements, ran from the clean face for up to 100 cycles. Residues can go on building up for thousands, so even a growth that isn't marked as still changing may later fall, or stop. By-products never return, one with a metal, Si or B but no C or H leaves no faster than its vapour pressure in that functional allows (where it isn't also a reactant, and the calculated solids and 100 Pa of O2 can make it up; RPBE's is often many powers of ten above the others', and can give false etching), and the face keeps its structure. In a cycle, residues stay on top and block the face, and a solid that their chemical potentials favour is only noted. The precursor was also run by itself, on the steps that all its cycles on this face share, and once more with its metal's carbides, nitrides, oxides and phosphides free to grow and one atomic layer of the film within reach. Any carbon of its own can also become graphite, with no barrier, in a third such run, and in no other. In those three its own O, and its N except on a nitride, are crowded as its other fragments are. No other solid has a surface of its own, so the model can miss the growth of an oxide that ends a real window. The cycles ended sooner only where they repeated exactly, or were very slow to integrate. Any others are marked as still changing if their deposit varied by over 5% plus 0.005 atoms a nm² in the last 30, unless they swing. A swing's mean can depend on the time steps. The metal and each calculated compound of the film's two elements can grow, with no barrier to nucleation or to mixing, though a bare metal atom reaches a compound only through its pure solid, and one atomic layer of the earlier film can react in each cycle, or in the whole of a reactant's run by itself. Many windows rest on that depth. Bare foreign adatoms that are under 1e-20 a site name no solid, unless the face also holds islands of them, or bare carbon chains.", "crowding": "A fragment's binding weakens as in DFT's layers of it, or of one with the same two or more atoms other than H, and steeply beyond the densest, which a small cell can make too sharp for a large ligand. Any other, and NH3, is raised by the layer's spreading pressure times its van der Waals footprint, and if it's volatile by at most its binding. Any attraction in DFT's layers is left out, unless single atoms gather into islands. A gas with a calculated vapour pressure counts as volatile above 1e-4 Pa, a sharp switch that can itself start or stop the growth. Only this cycle's own layers lend their curves, so another cycle on this face may crowd the same fragment differently. A molecule that may lie on top of the layer takes almost no room, so one that evaporates slowly can pile up past a layer. A metal complex's saddle is raised as its reactants are, and any other by the mean of its two sides. There are no hydrogen bonds between unlike species, so NH3 and H2O are hindered too much. In 5678 of our rev-vdW-DF2 calculations of a fragment or a saddle in a layer of another, made after this rule was chosen, the mean rise was 0.52 eV, and 0.80 eV by this rule, whose mean error was 0.50 eV (77% of the rises' mean size). 40% of those layers were of O, CO, Cl or F, and 75% on pure metals. A full layer can jam, since a step's products need their whole size in it, which can give a false lack of growth. Growth can be very sensitive to those sizes: making one residue 7% smaller cut one cycle's a hundredfold, and giving fragments that differ only in H their own sizes, in place of one, moved some onsets by over 200 K, in several functionals alike. The model also assumes that H crowds only H, that bare metal atoms crowd only each other, that a co-reactant's own O, N, halogen, Si, B, Al or Zn species crowd only each other (but for O beside a halide or oxide precursor), and that all the rest crowd each other. In DFT's layers those groups do crowd each other. The assumption stands in for a real layer's defects and for reactions on top of it, so the groups' amounts can add up to more than a real face holds. One further run has a single group. Where a layer was calculated in two cells, and its lone fragment binds more strongly in the wider one than in the narrower, that gain is left out, as is any smaller repulsion."}, "checks_against_measurements": ["This model missed our pass mark against published processes (70% of each outcome right, and temperatures within 50 K, better than guessing their median and 75% in order). So did an earlier version, whose cases guided its changes. It ran at its own doses, on flat faces, and is fitted to no case, but wasn't built blind to any. Growth counted, self-limited or not, at any temperature that the paper tried, unless one foreign solid stayed favoured. The figures are rev-vdW-DF2's. Its new cases are too few for a pass. Of 6 processes that grew the metal, it grew it in 3, but all of those are just old cases with one more dose. In 6 that grew an oxide or a nitride, it grew no metal, but nothing else either. For 7 precursors, its temperatures of decomposition were a mean 219 K from the published ones (42% of the absolute temperature; +162 K with its sign), or 120 K (23%; +40 K) if their carbon can become graphite, against 85 K for guessing their median. Many of the published ones are only upper bounds, and one is disputed. On the old cases, which are no test of the changes, it grew the metal in 19 of the 24 that did (RPBE in 4, and rev-vdW-DF2 in 2 if every adsorbate crowds every other), and wrongly in 3 of the 11 that didn't. It was off by 78 K (16%; +58 K) in 18 lowest reported temperatures of growth, against 47 K for guessing, and by 267 K (50%; +255 K) in 8 of decomposition, or 126 K (24%; +37 K) with graphite, against 86 K. Temperatures outside 50 to 650 °C count as those ends, and without graphite 9 of the 15 precursors didn't decompose below 650 °C. Most of the processes that grew the metal burn the ligands of Ru, Rh or Ir, and none confirms the model's growth from a chloride, or of a silicide or an aluminide.", "Against the tabulated enthalpies of 26 whole reactions of 12 precursors (halides, carbonyls and RuO₄), for each molecule of precursor, the mean absolute error was 1.57 eV (47% of the mean size) in rev-vdW-DF2, 1.59 (47%) in r²SCAN+rVV10, 1.94 (57%) in optB88-vdW and 1.76 (52%) in RPBE. Every one was too far uphill in every method, so the methods' spread doesn't show this error. VASP repeated three of them in all but RPBE, and was a further 0.05 to 0.36 eV uphill (2% to 13% of the error). In rev-vdW-DF2, 93 differences between them of over 0.3 eV (5.1 on average) were 15% off, and 95% had the right sign. So rev-vdW-DF2 missed our pass mark (0.5 eV and 15%). For 3 that burn two precursors' ligands, the mean absolute error was 5.53 eV (8.9% of the mean size) in rev-vdW-DF2, 4.46 (7.1%) in r²SCAN+rVV10, 5.67 (9.1%) in optB88-vdW and 4.88 (7.8%) in RPBE. So rev-vdW-DF2 missed our pass mark (the same).", "Against 15 barriers of small molecules on Ru, Rh, Ir and NiAl, derived from measurements (three are those of functionals that match molecular beams, one of them RPBE), the mean absolute error was 0.41 eV (46% of the mean size) in rev-vdW-DF2, 0.50 (55%) in r²SCAN+rVV10, 0.35 (39%) in optB88-vdW and 0.16 (18%) in RPBE. On average rev-vdW-DF2 put the 7 from the gas 0.56 eV (77%) too low, the 5 splittings on the surface 0.29 eV (31%) too low and the 3 recombinations 0.28 eV (22%) too high. In rev-vdW-DF2, 29 differences between them of over 0.2 eV (0.87 on average) were 58% off, and 86% had the right sign. So rev-vdW-DF2 missed our pass mark (0.2 eV and 25%, with differences under 50% off and 85% right in sign). RPBE met it. Trends between faces are barely tested. No measured case had a halogen, a precursor or a large ligand, or was on Mo or a silicide.", "Against 9 binding energies of H, O and small molecules on Ru, Rh and Ir, derived from measurements, the mean absolute error was 0.33 eV (29% of the mean size) in rev-vdW-DF2, 0.49 (43%) in r²SCAN+rVV10, 0.33 (29%) in optB88-vdW and 0.29 (25%) in RPBE. In rev-vdW-DF2, all of them were too strong. RPBE's error is mostly that of NH₃ and two alkanes, which it binds too weakly or not at all. In rev-vdW-DF2, 7 differences between them of over 0.2 eV (0.61 on average) were 25% off, and 100% had the right sign. So rev-vdW-DF2 missed our pass mark (0.2 eV and 25%, with differences under 50% off and 85% right in sign). Trends between faces are barely tested. No measured case had a halogen, a precursor or a large ligand, or was on Mo or a compound."], "this_network": {"fragments": 57, "steps": {"with a saddle": 90, "with no saddle on their lowest proposed path": 2}, "layers": 14}, "how_steps_are_given": "Each functional's list is the reaction energy and the barrier (electronic, in eV), and log10 of the rate constant per second at 200, 300 and 400 °C. All are for the bare face, and count from reactants that lie apart, so crowding changes them. A rate is the constant times each reactant's coverage, and a landing's is for one site at its dose's pressure. The bonds and the prefactor are rev-vdW-DF2's, and the prefactor goes with the electronic barrier at 300 °C. The lists of fastest steps rank only scissions, chosen transfers and desorption, and not additions or most other reverse steps, which may be faster.", "cycle": {"simulation": "rev-vdW-DF2's at 400 °C", "outcome": "no growth of TiAl, with solid TiC favoured", "route": "A closed route for one unit of film, which doesn't run at any useful rate. It's pieced together from the commonest steps in any of that simulation's cycles, with a preference for taking up a co-reactant and for ordinary by-products. On balance this route takes up no H2.", "net": {"reaction": "Ti(N(CH3)2)4(g) + 1/2 [Al(N(CH3)2)3]2(g) → TiAl(s) + 7 CH3NCH2(g) + 7/2 H2(g)", "electronic energy, and free energy at 200, 300 and 400 °C with each gas at 1 bar, in eV": {"rev-vdW-DF2": [11.09, 3.48, 2.15, 0.81], "r²SCAN+rVV10": [12.17, 4.56, 3.23, 1.9], "optB88-vdW": [11.43, 3.82, 2.49, 1.16], "RPBE": [8.67, 1.06, -0.27, -1.6]}, "agreement": "The functionals disagree on the sign at 300 °C, where they differ by up to 3.50 eV, or 172% of its mean size.", "by_other_methods": {"about": "Enthalpy at 298 K, partly from measurement. The gases and the solid's free atoms are in each method, in Gaussians, with rev-vdW-DF2's vibrations. The atoms condense by their elements' measured enthalpies of sublimation (CRC Handbook, 2000), and a compound forms from its elements in rev-vdW-DF2. It has no spin–orbit coupling, whose lowering of a heavy atom would put deposition further downhill. No rate or simulation uses it. Against the tabulated enthalpies of 12 reductions of gaseous halides and oxides by H₂, the mean absolute error was 0.46 eV (20% of the mean size) in ωB97M-V, 0.55 (23%) in ωB97M(2) and 0.35 (15%) in CCSD(T). So ωB97M-V missed our pass mark (0.5 eV and 15%). On the 26 reactions by which the slabs' methods were checked, the mean absolute error was 0.72 eV (21% of the mean size) in ωB97M-V, 0.85 (25%) in ωB97M(2) and 0.32 (9.4%) in CCSD(T). On the 3 that burn ligands, the mean absolute error was 1.68 eV (2.7% of the mean size) in ωB97M-V, 1.68 (2.7%) in ωB97M(2) and 0.32 (2.1%) in CCSD(T) (on the 1 that gave a value). No scored case had Rh or Ir.", "enthalpy_at_25_°C_eV": {"ωB97M-V": 9.84, "ωB97M(2)": 10.2}}}, "doses": [{"dose": "Ti(N(CH3)2)4", "sum": "1/2 TiAl(s) + Ti(N(CH3)2)4(g) → 1/2 Ti3Al(s) + 4 CH3NCH2(g) + 2 H2(g)", "steps": [{"step": "Ti(N(CH3)2)4(g) → Ti(N(CH3)2)4*", "rev-vdW-DF2": [-1.58, 0.0, 3.7, 3.7, 3.7], "r²SCAN+rVV10": [-1.76, 0.0, 3.7, 3.7, 3.7], "optB88-vdW": [-1.74, 0.0, 3.7, 3.7, 3.7], "RPBE": [0.43, 0.43, -11.5, -10.4, -9.6]}, {"step": "Ti(N(CH3)2)4* → Ti(N(CH3)2)3* + N(CH3)2*", "rev-vdW-DF2": [-1.29, 0.07, 11.2, 11.3, 11.4], "r²SCAN+rVV10": [-1.34, 0.1, 10.9, 11.1, 11.2], "optB88-vdW": [-1.21, 0.1, 10.9, 11.0, 11.2], "RPBE": [-1.14, 0.29, 8.9, 9.4, 9.8], "bonds_at_the_saddle": "Ti–N 2.98 Å", "log10_prefactor": 11.9}, {"step": "Ti(N(CH3)2)3* → Ti(N(CH3)2)2* + N(CH3)2*", "rev-vdW-DF2": [0.0, 1.02, 2.4, 4.2, 5.5], "r²SCAN+rVV10": [0.09, 1.14, 1.1, 3.1, 4.6], "optB88-vdW": [0.04, 1.03, 2.3, 4.1, 5.4], "RPBE": [-0.04, 1.06, 2.0, 3.9, 5.2], "bonds_at_the_saddle": "Ti–N 3.17 Å", "log10_prefactor": 13.1}, {"step": "Ti(N(CH3)2)2* → Ti(CH3NCH2)(N(CH3)2)* + H*", "rev-vdW-DF2": [-0.28, 0.52, 8.4, 9.1, 9.7], "r²SCAN+rVV10": [-0.32, 0.56, 7.9, 8.8, 9.4], "optB88-vdW": [-0.26, 0.55, 8.1, 8.9, 9.5], "RPBE": [-0.14, 0.59, 7.6, 8.5, 9.2], "bonds_at_the_saddle": "C–H 1.59 Å", "log10_prefactor": 13.7}, {"step": "Ti(CH3NCH2)(N(CH3)2)* → Ti(N(CH3)2)* + CH3NCH2*", "rev-vdW-DF2": [1.08, 1.75, -5.6, -2.3, -0.1], "r²SCAN+rVV10": [1.22, 1.97, -7.9, -4.3, -1.7], "optB88-vdW": [1.15, 1.69, -4.9, -1.8, 0.4], "RPBE": [1.35, 1.77, -5.8, -2.5, -0.2], "bonds_at_the_saddle": "Ti–N 3.69 Å", "log10_prefactor": 13.1}, {"step": "Ti(N(CH3)2)* → Ti(CH3NCH2)* + H*", "rev-vdW-DF2": [-0.36, 0.54, 8.2, 9.0, 9.5], "r²SCAN+rVV10": [-0.4, 0.56, 7.9, 8.8, 9.4], "optB88-vdW": [-0.33, 0.58, 7.7, 8.6, 9.2], "RPBE": [-0.16, 0.64, 7.1, 8.1, 8.8], "bonds_at_the_saddle": "C–H 1.61 Å", "log10_prefactor": 13.7}, {"step": "Ti(CH3NCH2)* → Ti* + CH3NCH2*", "rev-vdW-DF2": [1.03, 1.69, -5.1, -2.0, 0.2], "r²SCAN+rVV10": [1.15, 1.94, -7.7, -4.1, -1.6], "optB88-vdW": [1.06, 1.69, -5.0, -1.9, 0.3], "RPBE": [1.29, 1.87, -7.0, -3.5, -1.1], "bonds_at_the_saddle": "Ti–N 2.95 Å", "log10_prefactor": 12.9}, {"step": "N(CH3)2* → CH3NCH2* + H*", "times": "2", "rev-vdW-DF2": [0.08, 1.21, 1.8, 3.8, 5.2], "r²SCAN+rVV10": [0.04, 1.27, 1.1, 3.2, 4.7], "optB88-vdW": [0.16, 1.28, 1.1, 3.2, 4.6], "RPBE": [0.51, 1.42, -0.4, 1.9, 3.6], "bonds_at_the_saddle": "C–H 1.54 Å", "log10_prefactor": 14.4}, {"step": "CH3NCH2* → CH3NCH2(g)", "times": "4", "rev-vdW-DF2": [1.55, 1.55, 2.1, 4.9, 6.9], "r²SCAN+rVV10": [1.66, 1.66, 1.0, 3.9, 6.0], "optB88-vdW": [1.52, 1.52, 2.4, 5.1, 7.0], "RPBE": [0.44, 0.44, 13.0, 13.1, 13.1], "log10_prefactor": 18.5}, {"step": "2 H* → H2*", "times": "2", "rev-vdW-DF2": [1.09, 1.64, -3.6, -0.4, 1.8], "r²SCAN+rVV10": [1.23, 1.78, -5.1, -1.7, 0.7], "optB88-vdW": [1.04, 1.61, -3.3, -0.1, 2.0], "RPBE": [0.81, 1.47, -1.8, 1.0, 3.1], "bonds_at_the_saddle": "H–H 0.78 Å", "log10_prefactor": 14.0}, {"step": "H2* → H2(g)", "times": "2", "rev-vdW-DF2": [0.05, 0.05, 11.7, 11.6, 11.5], "r²SCAN+rVV10": [0.04, 0.04, 11.8, 11.7, 11.6], "optB88-vdW": [0.06, 0.06, 11.6, 11.5, 11.5], "RPBE": [0.0, 0.0, 12.2, 12.0, 11.9], "log10_prefactor": 12.0}, {"step": "Ti* → Ti(s)", "reaction_energy_eV": {"rev-vdW-DF2": -0.58, "r²SCAN+rVV10": -0.61, "optB88-vdW": -0.57, "RPBE": -0.46}}, {"step": "3/2 TiAl(s) → 1/2 Ti3Al(s) + Al*", "times": "1/3", "reaction_energy_eV": {"rev-vdW-DF2": 0.91, "r²SCAN+rVV10": 1.05, "optB88-vdW": 0.88, "RPBE": 0.95}}, {"step": "3 Ti(s) + Al* → Ti3Al(s)", "times": "1/3", "reaction_energy_eV": {"rev-vdW-DF2": -1.37, "r²SCAN+rVV10": -1.55, "optB88-vdW": -1.34, "RPBE": -1.4}}]}, {"dose": "Al(N(CH3)2)3", "sum": "1/2 Ti3Al(s) + 1/2 [Al(N(CH3)2)3]2(g) → 3/2 TiAl(s) + 3 CH3NCH2(g) + 3/2 H2(g)", "steps": [{"step": "[Al(N(CH3)2)3]2(g) → 2 Al(N(CH3)2)3*", "times": "1/2", "rev-vdW-DF2": [-3.52, 0.0, 4.7, 4.6, 4.3], "r²SCAN+rVV10": [-3.7, 0.0, 4.7, 4.6, 4.5], "optB88-vdW": [-3.47, 0.0, 4.7, 4.6, 4.5], "RPBE": [-1.21, 0.0, -0.3, -1.7, -2.7]}, {"step": "Al(N(CH3)2)3* → Al(N(CH3)2)2* + N(CH3)2*", "rev-vdW-DF2": [-0.35, 0.6, 6.1, 7.2, 8.0], "r²SCAN+rVV10": [-0.31, 0.66, 5.4, 6.6, 7.5], "optB88-vdW": [-0.3, 0.62, 5.8, 6.9, 7.8], "RPBE": [-0.44, 0.61, 5.9, 7.1, 7.9], "bonds_at_the_saddle": "Al–N 2.90 Å", "log10_prefactor": 12.4}, {"step": "Al(N(CH3)2)2* → Al(N(CH3)2)* + N(CH3)2*", "rev-vdW-DF2": [0.62, 1.17, 2.4, 4.5, 6.0], "r²SCAN+rVV10": [0.71, 1.26, 1.4, 3.7, 5.3], "optB88-vdW": [0.65, 1.15, 2.6, 4.7, 6.2], "RPBE": [0.68, 0.98, 4.4, 6.2, 7.5], "bonds_at_the_saddle": "Al–N 3.39 Å", "log10_prefactor": 14.8}, {"step": "Al(N(CH3)2)* → Al* + N(CH3)2*", "rev-vdW-DF2": [0.44, 1.0, 3.6, 5.4, 6.7], "r²SCAN+rVV10": [0.55, 1.17, 1.8, 3.9, 5.4], "optB88-vdW": [0.43, 0.98, 3.8, 5.6, 6.9], "RPBE": [0.53, 0.96, 4.0, 5.7, 7.0], "bonds_at_the_saddle": "Al–N 3.49 Å", "log10_prefactor": 14.2}, {"step": "N(CH3)2* → CH3NCH2* + H*", "times": "3", "values": "as above"}, {"step": "CH3NCH2* → CH3NCH2(g)", "times": "3", "values": "as above"}, {"step": "1/2 Ti3Al(s) + Al* → 3/2 TiAl(s)", "reaction_energy_eV": {"rev-vdW-DF2": -0.91, "r²SCAN+rVV10": -1.05, "optB88-vdW": -0.88, "RPBE": -0.95}}, {"step": "2 H* → H2*", "times": "3/2", "values": "as above"}, {"step": "H2* → H2(g)", "times": "3/2", "values": "as above"}]}]}, "competing_reactions": {"fastest_steps_of_each_reactant_and_ligand": {"Ti(N(CH3)2)4*": [{"step": "Ti(N(CH3)2)4* → Ti(N(CH3)2)3* + N(CH3)2*", "values": "as above"}, {"step": "Ti(N(CH3)2)4* → Ti(N(CH3)2)4(g)", "rev-vdW-DF2": [1.58, 1.58, 6.8, 9.5, 11.3], "r²SCAN+rVV10": [1.76, 1.76, 4.9, 7.9, 10.0], "optB88-vdW": [1.74, 1.74, 5.1, 8.1, 10.2], "RPBE": [-0.43, 0.0, 13.0, 13.1, 13.1], "log10_prefactor": 23.4}, {"step": "Ti(N(CH3)2)4* → Ti(CH3NCH2)(N(CH3)2)3* + H*", "note": "Its top is the highest of several saddles.", "rev-vdW-DF2": [-0.38, 1.19, 2.2, 4.1, 5.5], "r²SCAN+rVV10": [-0.46, 1.25, 1.5, 3.6, 5.0], "optB88-vdW": [-0.25, 1.28, 1.3, 3.3, 4.8], "RPBE": [0.42, 1.49, -1.0, 1.4, 3.2], "bonds_at_the_saddle": "C–H 1.57 Å", "log10_prefactor": 14.6}], "Al(N(CH3)2)3*": [{"step": "Al(N(CH3)2)3* → Al(N(CH3)2)2* + N(CH3)2*", "values": "as above"}, {"step": "Al(N(CH3)2)3* → Al(N(CH3)2)3(g)", "rev-vdW-DF2": [2.71, 2.71, -8.3, -3.5, -0.1], "r²SCAN+rVV10": [2.9, 2.9, -10.4, -5.2, -1.6], "optB88-vdW": [2.75, 2.75, -8.8, -3.9, -0.4], "RPBE": [1.03, 1.03, 9.5, 11.3, 12.5], "log10_prefactor": 20.3}], "H2*": [{"step": "H2* → H2(g)", "values": "as above"}, {"step": "H2* → 2 H*", "rev-vdW-DF2": [-1.09, 0.55, 4.8, 5.8, 6.5], "r²SCAN+rVV10": [-1.23, 0.55, 4.8, 5.8, 6.5], "optB88-vdW": [-1.04, 0.57, 4.6, 5.6, 6.3], "RPBE": [-0.81, 0.66, 3.6, 4.8, 5.6], "bonds_at_the_saddle": "H–H 0.78 Å", "log10_prefactor": 10.6}], "N(CH3)2*": [{"step": "N(CH3)2* → CH3NCH2* + H*", "values": "as above"}, {"step": "N(CH3)2* → CH3N* + CH3*", "rev-vdW-DF2": [-0.42, 1.88, -5.5, -2.1, 0.2], "r²SCAN+rVV10": [-0.47, 1.97, -6.5, -3.0, -0.5], "optB88-vdW": [-0.47, 1.84, -5.1, -1.8, 0.5], "RPBE": [-0.35, 1.95, -6.3, -2.8, -0.4], "bonds_at_the_saddle": "C–N 2.12 Å", "log10_prefactor": 14.4}]}, "the_precursor_alone": {"about": "One dose and purge of the precursor on the clean face at 400 °C, in rev-vdW-DF2's simulation.", "gases_given_off_less_taken_up_per_nm2": {"H2(g)": 7.2, "Ti(N(CH3)2)4(g)": -0.61, "CH3NCH2(g)": 0.034, "HN(CH3)2(g)": 0.013}, "left_on_each_nm2": {"C*": 4.7, "N*": 2.4, "Ti*": 0.18}, "one_of_its_routes": "1/2 TiAl(s) + Ti(N(CH3)2)4(g) → 1/2 Ti3Al(s) + 12 H2(g) + 8 C* + 4 N*", "steps": [{"step": "Ti(N(CH3)2)4(g) → Ti(N(CH3)2)4*", "values": "as above"}, {"step": "Ti(N(CH3)2)4* → Ti(N(CH3)2)3* + N(CH3)2*", "values": "as above"}, {"step": "Ti(N(CH3)2)3* → Ti(N(CH3)2)2* + N(CH3)2*", "values": "as above"}, {"step": "Ti(N(CH3)2)2* → Ti(N(CH3)2)* + N(CH3)2*", "rev-vdW-DF2": [0.72, 1.15, 0.6, 2.7, 4.1], "r²SCAN+rVV10": [0.85, 1.25, -0.5, 1.8, 3.4], "optB88-vdW": [0.72, 1.17, 0.4, 2.5, 4.0], "RPBE": [0.71, 1.18, 0.3, 2.5, 4.0], "bonds_at_the_saddle": "Ti–N 2.94 Å", "log10_prefactor": 12.8}, {"step": "Ti(N(CH3)2)* → Ti* + N(CH3)2*", "rev-vdW-DF2": [0.59, 1.03, 2.0, 3.8, 5.1], "r²SCAN+rVV10": [0.71, 1.15, 0.7, 2.8, 4.3], "optB88-vdW": [0.56, 1.03, 2.0, 3.9, 5.2], "RPBE": [0.62, 1.02, 2.1, 3.9, 5.2], "bonds_at_the_saddle": "Ti–N 2.98 Å", "log10_prefactor": 12.9}, {"step": "N(CH3)2* → CH3NCH2* + H*", "times": "4", "values": "as above"}, {"step": "CH3NCH2* → CH3NCH* + H*", "times": "4", "rev-vdW-DF2": [-0.46, 0.38, 10.7, 11.2, 11.5], "r²SCAN+rVV10": [-0.45, 0.41, 10.3, 10.8, 11.2], "optB88-vdW": [-0.46, 0.39, 10.6, 11.1, 11.4], "RPBE": [-0.34, 0.42, 10.2, 10.7, 11.2], "bonds_at_the_saddle": "C–H 1.67 Å", "log10_prefactor": 14.5}, {"step": "CH3NCH* → CH3NC* + H*", "times": "4", "rev-vdW-DF2": [-0.4, 0.25, 11.7, 12.0, 12.2], "r²SCAN+rVV10": [-0.46, 0.25, 11.7, 12.0, 12.2], "optB88-vdW": [-0.41, 0.26, 11.5, 11.9, 12.1], "RPBE": [-0.39, 0.25, 11.7, 12.0, 12.2], "bonds_at_the_saddle": "C–H 1.59 Å", "log10_prefactor": 14.2}, {"step": "CH3NC* → CH3N* + C*", "times": "4", "rev-vdW-DF2": [-0.69, 0.81, 4.7, 6.2, 7.2], "r²SCAN+rVV10": [-0.83, 0.82, 4.6, 6.1, 7.1], "optB88-vdW": [-0.76, 0.74, 5.5, 6.8, 7.7], "RPBE": [-0.5, 0.9, 3.8, 5.4, 6.5], "bonds_at_the_saddle": "C–N 1.98 Å", "log10_prefactor": 13.3}, {"step": "CH3N* → CH2N* + H*", "times": "4", "rev-vdW-DF2": [-0.18, 0.97, 2.7, 4.3, 5.5], "r²SCAN+rVV10": [-0.17, 1.04, 2.0, 3.7, 4.9], "optB88-vdW": [-0.2, 0.97, 2.7, 4.3, 5.5], "RPBE": [-0.07, 1.03, 2.1, 3.8, 5.0], "bonds_at_the_saddle": "C–H 1.57 Å", "log10_prefactor": 12.8}, {"step": "CH2N* → HCN* + H*", "times": "4", "rev-vdW-DF2": [-0.19, 0.61, 7.8, 8.7, 9.3], "r²SCAN+rVV10": [-0.18, 0.65, 7.3, 8.3, 9.0], "optB88-vdW": [-0.16, 0.66, 7.2, 8.2, 9.0], "RPBE": [-0.01, 0.76, 6.1, 7.3, 8.2], "bonds_at_the_saddle": "C–H 1.53 Å", "log10_prefactor": 14.0}, {"step": "HCN* → CH* + N*", "times": "4", "rev-vdW-DF2": [-1.24, 0.6, 7.4, 8.4, 9.2], "r²SCAN+rVV10": [-1.45, 0.62, 7.1, 8.2, 9.0], "optB88-vdW": [-1.29, 0.57, 7.6, 8.6, 9.3], "RPBE": [-1.13, 0.61, 7.2, 8.3, 9.1], "bonds_at_the_saddle": "C–N 1.85 Å", "log10_prefactor": 13.7}, {"step": "CH* → C* + H*", "times": "4", "rev-vdW-DF2": [-0.02, 1.17, 1.8, 3.8, 5.1], "r²SCAN+rVV10": [-0.05, 1.23, 1.2, 3.2, 4.7], "optB88-vdW": [-0.04, 1.19, 1.6, 3.6, 5.0], "RPBE": [0.1, 1.26, 0.8, 3.0, 4.5], "bonds_at_the_saddle": "C–H 1.67 Å", "log10_prefactor": 14.0}, {"step": "2 H* → H2*", "times": "12", "values": "as above"}, {"step": "H2* → H2(g)", "times": "12", "values": "as above"}, {"step": "Ti* → Ti(s)", "values": "as above"}, {"step": "3/2 TiAl(s) → 1/2 Ti3Al(s) + Al*", "times": "1/3", "values": "as above"}, {"step": "3 Ti(s) + Al* → Ti3Al(s)", "times": "1/3", "values": "as above"}]}, "by_thermodynamics": {"about": "Each reactant's most favourable overall reaction by itself or with the film, whatever its rate, among the calculated solids and this network's gases, by rev-vdW-DF2's free energy at 300 °C.", "Ti(N(CH3)2)4": {"reaction": "54 TiAl(s) + Ti(N(CH3)2)4(g) → 27 TiAl2(s) + 4 Ti2N(s) + 12 TiH2(s) + 8 TiC(s)", "electronic energy, and free energy at 200, 300 and 400 °C with each gas at 1 bar, in eV": {"rev-vdW-DF2": [-36.38, -34.68, -33.91, -33.19], "r²SCAN+rVV10": [-38.4, -36.69, -35.93, -35.21], "optB88-vdW": [-36.47, -34.77, -34.0, -33.28], "RPBE": [-26.66, -24.95, -24.19, -23.47]}, "agreement": "The functionals agree on the sign at 300 °C, where they differ by up to 11.74 eV, or 37% of its mean size."}, "Al(N(CH3)2)3": {"reaction": "86 TiAl(s) + [Al(N(CH3)2)3]2(g) → 44 TiAl2(s) + 6 Ti2N(s) + 18 TiH2(s) + 12 TiC(s)", "electronic energy, and free energy at 200, 300 and 400 °C with each gas at 1 bar, in eV": {"rev-vdW-DF2": [-54.39, -52.74, -51.76, -50.84], "r²SCAN+rVV10": [-57.4, -55.75, -54.76, -53.85], "optB88-vdW": [-54.2, -52.55, -51.57, -50.66], "RPBE": [-40.9, -39.25, -38.27, -37.35]}, "agreement": "The functionals agree on the sign at 300 °C, where they differ by up to 16.49 eV, or 34% of its mean size."}, "H2": {"reaction": "2 TiAl(s) + H2(g) → TiAl2(s) + TiH2(s)", "electronic energy, and free energy at 200, 300 and 400 °C with each gas at 1 bar, in eV": {"rev-vdW-DF2": [-1.23, -0.45, -0.31, -0.16], "r²SCAN+rVV10": [-1.34, -0.57, -0.42, -0.27], "optB88-vdW": [-1.23, -0.45, -0.31, -0.16], "RPBE": [-0.86, -0.08, 0.07, 0.22]}, "agreement": "The functionals disagree on the sign at 300 °C, where they differ by up to 0.49 eV, or 177% of its mean size."}}, "decomposition_in_the_gas": {"method": "Single points in Gaussian bases in our DFT code, on PBE0-D3(BJ) structures, for the single steps that a search with the learned potential OrbMol-v2 found likeliest. Saddles have transition-state theory's rates, and bonds that break without one a ceiling, from rejoining at every collision. The rates are for 10 Pa of the vapour in 100 Pa of N2, and are forward ones alone, so less is lost where the products rejoin. Surfaces, chains and routes of several steps aren't counted, and can be far faster. Against 5 measured rates of silanes' and aluminium alkyls' eliminations at high pressure, the rates were off by a mean factor of 18.1 in ωB97M-V, 19.8 in PBE0-D3(BJ) and 86.0 in r²SCAN-D4. As free-energy barriers, in ωB97M-V, 8 differences between them of over 0.2 eV (0.68 on average) were 29% off, and 100% had the right sign. So ωB97M-V missed our pass mark (tenfold, with differences under 50% off and 85% right in sign). No transition metal's rate was checked, nor the slowing at low pressure. These rates aren't in the simulation.", "Ti(N(CH3)2)4": {"fastest_at_400_°C": "Ti(N(CH3)2)4 → Ti(CH3NCH2)(N(CH3)2)2 + HN(CH3)2", "log10 of the calculated channels' forward rate per second at 200, 300 and 400 °C": {"ωB97M-V": [-4.0, -1.0, 1.2], "PBE0-D3(BJ)": [-3.4, 0.4, 2.3], "r²SCAN-D4": [-4.3, -0.2, 2.1], "ωB97M(2)": [-3.9, -0.7, 1.4], "CCSD(T)": [-4.5, -0.7, 1.4]}}, "Al(N(CH3)2)3": {"fastest_at_400_°C": "Al(N(CH3)2)3 → AlH(N(CH3)2)2 + CH3NCH2", "doubts": ["These are the rates of the route through single Al(N(CH3)2)3 alone, and neither the vapour's rate nor a ceiling on it: at 300 °C it's mostly oligomers, which may decompose far faster by themselves.", "Some of these results are doubtful; see the notes after them."], "log10 of the calculated channels' forward rate per second at 200, 300 and 400 °C": {"ωB97M-V": [-10.5, -5.0, -1.2], "PBE0-D3(BJ)": [-9.6, -4.3, -0.5], "r²SCAN-D4": [-8.3, -3.2, 0.4], "ωB97M(2)": [-10.5, -5.0, -1.2], "CCSD(T)": [-10.8, -5.3, -1.4]}, "notes_on_the_results": {"doubts": ["The splitting of Al2(N(CH3)2)6 isn't counted as decomposition. In ωB97M-V, under 0.1% of the formula units in 10 Pa are single Al(N(CH3)2)3 at 100 °C, and 16.8% at 400 °C. The total lacks their reactions with each other, and the oligomers' own channels."]}}, "H2": {"fastest_at_400_°C": "H2 → 2 H", "log10 of a ceiling on the calculated channels' forward rate per second at 200, 300 and 400 °C": {"ωB97M-V": [-39.8, -31.6, -25.8], "PBE0-D3(BJ)": [-38.0, -30.1, -24.5], "r²SCAN-D4": [-39.4, -31.3, -25.6], "ωB97M(2)": [-39.8, -31.6, -25.8], "CCSD(T)": [-40.2, -31.9, -26.1]}}}}, "simulated_growth": {"about": "Simulated every 25 °C. Growth is the metal's atoms a nm² in the last cycle, and counts from 0.15. It's unlimited, as in chemical vapour deposition, if it's over 30 or if a dose of the precursor by itself still deposits over a quarter as much after 200 to 1,900 s of it, on the shared steps, which lack any traps or routes that this cycle's add. That deposit may then still be changing, by tenfold or more. What one reactant deposits otherwise is named at about that share, and etching is a net loss of the metal. Such rates assume an endless supply of gas. Self-limited growth needn't be saturated, since the cycle may clear the residues that stop a reactant by itself. A window is where growth is self-limited, the metal's share of the deposit is within 9 at.% of the film's, the precursor doesn't go on depositing with its residues, and no foreign solid is named. One is named only if it's favoured at the end of every dose (in unlimited growth, of the precursor's), among the elements and the incomplete set of compounds, nearly all binary, that were calculated. The face also has to hold over one atom a nm² of each of its foreign elements, even if only in whole ligands, so a solid may be favoured within a window too. Of several, the one that gains most for each of its atoms is named, though another may be more stable. All four functionals put every checked deposition from a halide, a carbonyl or RuO4 too far uphill, by about half of its enthalpy's mean size, so a lack of growth, or etching, may be false even where they agree.", "doubt": "The precursor's carbon has no sink in the model's main runs, so any that stays shuts the face, and limits the growth by assumption. A lack of deposition by the precursor alone, or a window's upper end, is therefore no sign that it's stable. In the other limit, if its carbon can also become graphite with no barrier, which may be too easy, the precursor alone still stops up to 650 °C in rev-vdW-DF2. Other residues, or fragments that don't reach bare C, can still shut the face, so that is no sign of stability either. Near or below the simulated amounts of C* and N*, DFT's layers rebuild the face or react, so their saturation is unsure, and a real face may go on reacting.", "rev-vdW-DF2": {"outcomes": {"50 to 575 °C": "no growth of TiAl, with solid TiC favoured", "600 to 650 °C": "no growth of TiAl, with solid AlN favoured"}, "°C": [100, 150, 200, 250, 300, 350, 400], "Ti in a cycle": [0, 0, 0, 0, 0, 0, 0], "Al in a cycle": [0, 0, -0.0086, -0.031, -0.07, -0.021, -0.0067], "Ti from the precursor alone, with no sink for its carbon": [-0.0056, 0, 0, 0, 0.016, 0, 0], "Ti from the precursor alone, if its residues can form solids, and its carbon graphite, with no barrier": [0, 0, 0, 0, 0.028, 0.011, 0.013], "still_changing_in_the_last_cycle": "275 to 300 and 525 to 575 °C", "where_the_film_loses_almost_only_Al,_which_can't_last": "200 to 250 and 325 to 425 °C", "C left in broken ligands by its first dose": [3.6, 4.8, 5.0, 5.5, 5.7, 5.4, 4.8], "at_400_°C_where_the_cycles_give_no_growth": {"left_on_each_nm2": {"C*": 12, "N*": 6.9, "Ti*": 0.21}, "most_limiting_step": "None was confirmed. Making CH3NCH2* → CH3NCH2(g) ten times faster both ways raises the growth a few cycles later from -7e-05 to 0.033, the most of 33 tried that pile up no residue, but that gain fades. Over the last 20 of 200 more cycles the mean growth is 3.2e-05 with that haste, and -9.9e-06 without. No other step was followed so long."}}, "r²SCAN+rVV10": {"outcomes": {"50 to 525 °C": "no growth of TiAl, with solid TiC favoured", "550 to 575 °C": "no growth of TiAl, with solid TiN favoured", "600 to 650 °C": "no growth of TiAl, with solid TiC favoured"}, "°C": [100, 150, 200, 250, 300, 350, 400], "Ti in a cycle": [0, 0, 0, 0, 0, 0, 0], "Al in a cycle": [0, 0, 0, 0, -0.014, -0.057, -0.032], "Ti from the precursor alone, with no sink for its carbon": [-0.011, 0, 0, 0, 0, 0.006, 0], "Ti from the precursor alone, if its residues can form solids, and its carbon graphite, with no barrier": [-0.013, 0, 0, 0, 0, 0.014, 0.019], "still_changing_in_the_last_cycle": "250 to 350 and 550 to 650 °C", "where_the_film_loses_almost_only_Al,_which_can't_last": "375 to 425 °C", "C left in broken ligands by its first dose": [4.6, 4.8, 5.0, 5.4, 5.8, 5.8], "at_400_°C_where_the_cycles_give_no_growth": {"left_on_each_nm2": {"C*": 12, "N*": 7.1, "H*": 0.26, "Al*": 0.097}, "most_limiting_step": "The face is still slowly filling with N, of which the doses remove less than they bring."}}, "optB88-vdW": {"outcomes": {"50 to 575 °C": "no growth of TiAl, with solid TiC favoured", "600 to 650 °C": "no growth of TiAl, with solid AlN favoured"}, "°C": [100, 150, 200, 250, 300, 350, 400], "Ti in a cycle": [0, 0, 0, 0, 0, 0, 0], "Al in a cycle": [0, 0, 0, -0.038, -0.06, -0.014, 0], "Ti from the precursor alone, with no sink for its carbon": [0, 0, 0, 0, 0.02, 0, 0], "Ti from the precursor alone, if its residues can form solids, and its carbon graphite, with no barrier": [-0.0055, 0, 0, 0, 0.029, 0, 0.013], "still_changing_in_the_last_cycle": "275 to 300, 525, 575 to 600 and 650 °C", "where_the_film_loses_almost_only_Al,_which_can't_last": "250, 325 to 375 and 425 to 475 °C", "C left in broken ligands by its first dose": [2.9, 4.6, 4.7, 4.9, 5.4, 7.2, 7.4], "at_400_°C_where_the_cycles_give_no_growth": {"left_on_each_nm2": {"C*": 12, "N*": 6.3, "Ti*": 0.19}}}, "RPBE": {"outcomes": {"50 to 450 °C": "no growth of TiAl, with solid TiC favoured", "475 to 525 °C": "no growth of TiAl, with solid AlN favoured", "550 to 600 °C": "no growth of TiAl, with solid AlN favoured; the co-reactant by itself, from the clean face, goes on depositing its own metal", "625 to 650 °C": "the cycles deposit an excess of the co-reactant's metal, with solid AlN favoured; the co-reactant by itself, from the clean face, goes on depositing its own metal"}, "°C": [100, 150, 200, 250, 300, 350, 400], "Ti in a cycle": [0, 0, 0, 0, 0, 0, 0], "Al in a cycle": [0, -0.016, -0.0071, -0.021, -0.0053, 0, 0.025], "Ti from the precursor alone, with no sink for its carbon": [0, 0, 0, 0, 0, 0, 0], "Ti from the precursor alone, if its residues can form solids, and its carbon graphite, with no barrier": [0, 0, 0, 0, 0, 0, 0], "still_changing_in_the_last_cycle": "375 and 425 to 525 °C", "where_the_film_loses_almost_only_Al,_which_can't_last": "150 and 225 to 300 °C", "C left in broken ligands by its first dose": [0, 0, 0, 0, 0, 0, 0], "at_400_°C_where_the_cycles_give_no_growth": {"left_on_each_nm2": {"N*": 2.2, "C*": 1.8, "Al*": 0.2}, "most_limiting_step": "None was confirmed. Making HCN* → HCN(g) ten times faster both ways raises the growth a few cycles later from 4.1e-05 to 0.00012, the most of 25 tried that pile up no residue, but that gain fades. Over the last 20 of 200 more cycles the mean growth is 3.1e-08 with that haste, and 0.00019 without. No other step was followed so long."}}, "rev-vdW-DF2, if every adsorbate crowds every other": {"50 to 600 °C": "no growth of TiAl, with solid TiC favoured", "625 °C": "no growth of TiAl, with solid AlN favoured", "650 °C": "no growth of TiAl, with solid AlN favoured; the co-reactant by itself, from the clean face, goes on depositing its own metal"}}, "one_simulated_cycle": {"about": "Cycle 100 of rev-vdW-DF2's simulation at 400 °C, on each nm². Only the largest amounts are given.", "doses": [{"dose": "Ti(N(CH3)2)4", "gases_given_off_less_taken_up": {"H2(g)": 0.0074}, "left_after_its_purge": {"C*": 12, "N*": 6.9, "Ti*": 0.21}, "change_in_solids": {}}, {"dose": "Al(N(CH3)2)3", "gases_given_off_less_taken_up": {"AlH(N(CH3)2)2(g)": 1.1, "CH3NCH2(g)": 1.0, "[Al(N(CH3)2)3]2(g)": -0.72, "Al(N(CH3)2)3(g)": 0.32, "H2(g)": 0.018}, "left_after_its_purge": {"C*": 12, "N*": 6.9, "Ti*": 0.21, "Al(N(CH3)2)2*": 0.1}, "change_in_solids": {"TiAl(s)": -0.062, "Ti3Al(s)": 0.02}}, {"dose": "H2", "gases_given_off_less_taken_up": {"Al(N(CH3)2)3(g)": 0.065, "H2(g)": -0.02, "C2H2(g)": 0.01}, "left_after_its_purge": {"C*": 12, "N*": 6.9, "Ti*": 0.21}, "change_in_solids": {"TiAl(s)": 0.052}}], "atoms_still_piling_up_in_each_cycle": {"N": 0.01}}, "simulated_window_up_to_400_°C": {"rev-vdW-DF2": "none", "r²SCAN+rVV10": "none", "optB88-vdW": "none", "RPBE": "none", "agreement": "No functional has one.", "rev-vdW-DF2, if every adsorbate crowds every other": "none"}}